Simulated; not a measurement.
{"formula": "TaNbC", "space_group": "Pnma", "property": "Bader charges", "method": {"name": "r²SCAN, with Bader's analysis of the density", "program": "our DFT code", "known_error": "In our tests on over 100 crystals, our DFT code's and VASP's mean charges of an element differed by 0.01 e in the median, and by about 0.3 e at most, in perchlorates, where our DFT code's match a calculation with all the electrons."}, "notes": ["A Bader charge is not an oxidation state: in a salt it's usually smaller, and in an alloy it also counts how the atoms share the space.", "Our own script averages the atoms' charges, and gives any maximum of the density on a bond between two like atoms of a non-metal or metalloid to those atoms.", "Electrons between the atoms, as in an electride, count as an atom's unless the density has a maximum there.", "The values leave out spin–orbit coupling."], "structure": {"cell": {"a": 10.947, "b": 3.084, "c": 4.956}, "sites": [["Ta", "4c", 0.2038, 0.25, 0.2351], ["Nb", "4c", 0.0462, 0.25, 0.7466], ["C", "4c", 0.3752, 0.25, 0.9884]], "relaxed_in": "r²SCAN", "starting_structure": "a calculated one from the Alexandria database"}, "values": {"mean_charges_e": {"Ta": 0.91, "Nb": 1.08, "C": -1.99}, "mean_basin_volumes_Å3": {"Ta": 15.9, "Nb": 14.6, "C": 11.3}}, "ground_state": {"method": "r²SCAN", "program": "our DFT code", "energy_above_hull_meV_per_atom": 17, "magnetic_order": "none"}, "notes_on_the_results": {"notes": ["The remaining notes are on the crystal's structure and ground state.", "Another structure of this formula, one from Alexandria in space group C2/m, lies 13 meV per atom below the crystal."]}, "run_times": {"this_property": ["Our DFT code, r²SCAN single point with Bader charges (12 atoms, 576 k-points): 22 s on 16 vCPUs (AMD EPYC)."]}}